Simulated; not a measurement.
{"formula": "AgCd3Zr3F20", "space_group": "P6_3/m", "property": "refractive index and optical absorption", "method": {"name": "r²SCAN by independent particles, moved to HSE06's gap, without excitons, local fields, phonons or spin–orbit coupling", "program": "dft", "known_error": "We have no test on magnets, and in our tests on 54 other crystals with direct gaps over 1.2 eV, it missed the refractive index measured below the gap by 3% on average."}, "notes": ["The onsets share the error of HSE06's gap. We have no test on such magnets, and in our tests on 44 magnetic insulators of 3d metals HSE06 missed the measured gap by 0.7 eV on average.", "The remaining notes are on the crystal's structure and ground state.", "r²SCAN can choose the wrong magnetic order, or give one to a crystal that really has none."], "caution": "Some of these results are doubtful; see the notes after them.", "values": {"refractive_index_at_long_wavelengths": 1.62, "electronic_permittivity": 2.66, "refractive_index_at_589_nm": 1.73, "refractive_index_at_589_nm_by_polarisation": {"across c": 1.53, "along c": 2.14}, "birefringence_at_long_wavelengths": 0.327, "birefringence_at_589_nm": 0.612, "abbe_number": 3.6, "onset_of_direct_absorption_at_1_per_μm_eV": 2.85, "onset_above_band_gap_eV": 0.0, "onset_of_direct_absorption_at_10_per_μm_eV": 2.85, "direct_absorption_at_589_nm_per_μm": 0, "efficiency_of_an_ideal_solar_cell_0.5_μm_thick_by_direct_absorption_percent": 6.4}, "structure": {"cell": {"a": 10.575, "c": 8.386}, "sites": [["Ag", "2a", 0, 0, 0.25], ["Cd", "6h", 0.1637, 0.4339, 0.25], ["Zr", "6h", 0.4146, 0.2774, 0.25], ["F", "2b", 0, 0, 0], ["F", "2c", "1/3", "2/3", 0.25], ["F", "6h", 0.0356, 0.8013, 0.25], ["F", "6h", 0.0606, 0.5873, 0.25], ["F", "6h", 0.2797, 0.0551, 0.25], ["F", "6h", 0.5499, 0.1835, 0.25], ["F", "12i", 0.1443, 0.4246, 0.5118]], "relaxed_in": "r²SCAN", "starting_structure": "a measured one from the Crystallography Open Database"}, "ground_state": {"method": "r²SCAN", "program": "dft", "energy_above_hull_meV_per_atom": 14, "magnetic_order": "antiferromagnetic"}, "notes_on_the_results": {"notes": ["Every transition is moved up by 1.90 eV, which makes the least direct gap 2.85 eV, as in HSE06. That is also its band gap.", "The transition across r²SCAN's least direct gap, at A, is allowed: its Kane energy 2|p|²/m is 1.29 eV, as a mean over polarisations (0.00 across c and 3.9 along c).", "Some polarisation reaches 1 per μm at 2.85 eV, and at 3.13 eV all of them do, a spread of 0.28 eV. By axis, it is first reached at 3.13 eV across c and 2.85 eV along c.", "Up to 10 eV, the mean ε₂, smoothed by 0.1 eV, has a peak of 4.6 at 2.9 eV.", "The mean indices, the absorption, its onsets and the efficiency are from n and k averaged over the three principal polarisations, whose permittivities are the eigenvalues of the complex tensor. The electronic permittivity is the mean of those eigenvalues in the static limit, and so needn't be the mean index squared.", "Sunlight (AM1.5G) offers 2.8 mA/cm² above the band gap of 2.85 eV, of which a film 500 nm thick on a mirror, with no reflection at its front, absorbs 2.7. With only the radiative loss of a perfect absorber with that gap, a film's efficiency would be 6.4%. That is as uncertain as the absorption near the edge.", "The shift exceeds the gap that it corrects, so the strength of the absorption near the edge is uncertain. Where that absorption is strong, the index is uncertain too, even at long wavelengths. In a magnet one shift for all transitions is crude, and those within an ion's own shell, which colour many such crystals, are missing.", "The remaining notes are on the crystal's structure and ground state.", "Without a U, the gap in r²SCAN of a compound with moments on an open d shell can be several times too narrow."]}, "run_times": {"this_property": ["HSE06 single point with band energies (54 atoms, 2×2×2 k-mesh, bands at 3 k-points, spin-polarised): 1.7 min on 32 vCPUs (AMD EPYC).", "r²SCAN single point with independent-particle optics (54 atoms, 80 k-points, 454 bands, k·p interpolation between the k-points, spin-polarised): 6.3 min on 16 vCPUs (AMD EPYC).", "r²SCAN single point with independent-particle optics (54 atoms, 80 k-points, 1 k-point for the optics, 100 empty bands, spin-polarised): 4.0 min on 16 vCPUs (Intel Xeon).", "Together these used 3.7 vCPU-hours."]}}